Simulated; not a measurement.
{"formula": "GdVO4", "space_group": "I4_1/amd", "property": "shifts of the vibrations at Γ with pressure", "method": {"name": "harmonic modes at Γ, from force constants by displacements in r²SCAN, in cells with 2% less and more volume, with the shape and atoms relaxed, in the same magnetic order", "program": "The DFT code, with our own scripts for the modes and their slopes", "known_error": "We haven't tested a magnet's slopes against measurement, but in 14 insulators without moments, half of 62 measured slopes, all under 10 cm⁻¹ per GPa, were met within 0.4."}, "notes": ["A Grüneisen parameter is −d ln ν/d ln V, and a slope is that times the frequency over the bulk modulus, both at zero pressure and 0 K.", "In our tests, two codes' Grüneisen parameters differed by up to 0.15 for lines above 170 cm⁻¹, and mostly by up to 0.4 for those from 90 to 150, and none under 90 was compared. For a line near 90 cm⁻¹ that pressure softens fast, they were −5.9 and −4.4.", "Polar modes are taken at their transverse frequencies.", "The remaining notes are on the crystal's structure and ground state.", "In a wide-gap oxide of Ti, V, Nb, Ta, Mo or W, the gap in r²SCAN is typically 0 to 15% below the measured edge of absorption, by our tests.", "r²SCAN can choose the wrong magnetic order, or give one to a crystal that really has none."], "structure": {"origin_choice": 2, "cell": {"a": 7.215, "c": 6.34}, "sites": [["Gd", "4a", 0, 0.75, 0.125], ["V", "4b", 0, 0.25, 0.375], ["O", "16h", 0, 0.0677, 0.2032]], "relaxed_in": "r²SCAN", "starting_structure": "a measured one from the Crystallography Open Database"}, "values": {"highest_mode_slope_cm-1_per_GPa": 5.8, "highest_mode_gruneisen_parameter": 0.85, "least_gruneisen_parameter_of_modes_from_50_cm-1": -10.0, "modes": [{"frequency_cm-1": 89, "symmetry": "B1u", "allowed_in": "neither Raman nor infrared", "gruneisen_parameter": -10.0, "slope_cm-1_per_GPa": -6.7, "kinetic_energy_and_motion": "O 100%; turns VO₄ groups"}, {"frequency_cm-1": 114, "symmetry": "Eg", "allowed_in": "Raman", "gruneisen_parameter": 1.1, "slope_cm-1_per_GPa": 1.0, "kinetic_energy_and_motion": "Gd 76%"}, {"frequency_cm-1": 250, "symmetry": "B1g", "allowed_in": "Raman", "gruneisen_parameter": 1.4, "slope_cm-1_per_GPa": 2.7, "kinetic_energy_and_motion": "O 53%, V 40%; shifts VO₄ groups"}, {"frequency_cm-1": 266, "symmetry": "B2g", "allowed_in": "Raman", "gruneisen_parameter": -0.72, "slope_cm-1_per_GPa": -1.4, "kinetic_energy_and_motion": "O 100%; bends VO₄ groups"}, {"frequency_cm-1": 381, "symmetry": "A1g", "allowed_in": "Raman", "gruneisen_parameter": 0.59, "slope_cm-1_per_GPa": 1.7, "kinetic_energy_and_motion": "O 100%; bends VO₄ groups"}, {"frequency_cm-1": 384, "symmetry": "Eg", "allowed_in": "Raman", "gruneisen_parameter": 0.21, "slope_cm-1_per_GPa": 0.6, "kinetic_energy_and_motion": "O 88%; bends VO₄ groups"}, {"frequency_cm-1": 479, "symmetry": "B1g", "allowed_in": "Raman", "gruneisen_parameter": 0.7, "slope_cm-1_per_GPa": 2.5, "kinetic_energy_and_motion": "O 78%, V 22%; bends VO₄ groups"}, {"frequency_cm-1": 820, "symmetry": "B1g", "allowed_in": "Raman", "gruneisen_parameter": 0.91, "slope_cm-1_per_GPa": 5.7, "kinetic_energy_and_motion": "O 67%, V 33%; stretches V–O antisymmetrically"}, {"frequency_cm-1": 833, "symmetry": "Eg", "allowed_in": "Raman", "gruneisen_parameter": 0.82, "slope_cm-1_per_GPa": 5.2, "kinetic_energy_and_motion": "O 69%, V 31%; stretches V–O antisymmetrically"}, {"frequency_cm-1": 905, "symmetry": "A1g", "allowed_in": "Raman", "gruneisen_parameter": 0.85, "slope_cm-1_per_GPa": 5.8, "kinetic_energy_and_motion": "O 100%; stretches V–O symmetrically"}], "other_modes_as_cm-1_and_gruneisen_parameter": [[122, 1.3], [154, -0.4], [172, 1.97], [173, -1.66], [209, 1.85], [239, 2.9], [256, 1.54], [307, -0.18], [343, -0.04], [445, 0.72], [454, 0.62], [787, 0.9], [812, 0.9], [891, 0.87]], "bulk_modulus_GPa": 132, "percent_change_of_axes_for_1_percent_of_volume": {"a": 0.4, "c": 0.2}}, "measured": ["Measured: bulk modulus 114.6 GPa (powder, ultrasonic measurements)."], "ground_state": {"method": "r²SCAN", "program": "dft", "energy_above_hull_meV_per_atom": 0, "magnetic_order": "antiferromagnetic"}, "notes_on_the_results": {"notes": ["A separate calculation of its harmonic spectrum, by frozen waves, found no imaginary mode at its own wavevectors."]}, "run_times": {"this_property": ["r²SCAN relaxation in a fixed cell, 5 runs (12 atoms, 6×6×6 k-mesh, spin-polarised): from 23 s to 52 s (both of those: 3 steps) on 16 vCPUs (AMD EPYC), summing to 2.7 min.", "r²SCAN finite-difference Γ-point phonons with their ground state, 3 runs (12 atoms, 4×4×4 k-mesh, spin-polarised): 1.8 to 4.0 min each on 16 vCPUs (AMD EPYC), summing to 8.9 min.", "Together these used 3.1 vCPU-hours."]}}